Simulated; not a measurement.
{"formula": "RuBrCl3", "space_group": "C2/m", "property": "magnetic ground state among collinear orders", "method": {"name": "r²SCAN+rVV10", "program": "dft", "known_error": "On insulators without a U in our tests, it told rightly whether a magnet has a net moment or is an antiferromagnet in 124 of 135, missed measured ordered moments by 0.4 μB on average, and gave an order to 9 of 22 that really have none. Its competing phases and elements may have used any of our builds. Put on one zero, their energies agreed within 0.13 meV per atom in nine of ten, but about one magnetic run in fifty ended in another state."}, "notes": ["The moments are spins alone, and a site's is that within a sphere whose radius is about 0.4 of its atom's shortest bond. That holds only a third to three quarters of a 4d or 5d ion's spin.", "A label such as Cl2 counts that element's sites, in the structure's order.", "Without a U, the gap in r²SCAN+rVV10 of a compound with moments on an open d shell can be several times too narrow."], "caution": "Some of these results are doubtful; see the notes after them.", "values": {"magnetic_order": "antiferromagnetic", "kind_of_order_is_decided_in_this_method": true, "net_moment_μB_per_formula_unit": 0.0, "site_moments_μB": {"Ru": [1.18, -1.18], "Cl2": [0.18, -0.18]}, "list_of_orders": [{"order": "the ground state's order (spins opposed in none of the Ru–Ru pairs at 3.55 Å, none at 3.69 Å, all at 5.74 Å and all at 5.86 Å)", "energy_meV_per_magnetic_atom": -8.8}, {"order": "spins opposed in all of the Ru–Ru pairs at 3.55 Å, none at 3.69 Å, half at 5.74 Å and half at 5.86 Å", "energy_meV_per_magnetic_atom": -6.8}, {"order": "spins opposed in none of the Ru–Ru pairs at 3.55 Å, none at 3.69 Å, none at 5.74 Å and all at 5.86 Å", "energy_meV_per_magnetic_atom": -6.7}, {"order": "spins opposed in none of the Ru–Ru pairs at 3.55 Å, all at 3.69 Å, half at 5.74 Å and half at 5.86 Å", "energy_meV_per_magnetic_atom": -5.6}, {"order": "parallel spins", "energy_meV_per_magnetic_atom": 0}]}, "structure": {"cell": {"a": 11.446, "b": 7.239, "c": 7.902, "beta": 132.49}, "sites": [["Ru", "4g", 0, 0.2454, 0], ["Br", "4i", 0.2998, 0, 0.8114], ["Cl", "4i", 0.1897, 0, 0.179], ["Cl", "8j", 0.0094, 0.2475, 0.2947]], "relaxed_in": "r²SCAN+rVV10", "starting_structure": "a calculated one from the Open Quantum Materials Database"}, "ground_state": {"method": "r²SCAN+rVV10", "program": "dft", "energy_above_hull_meV_per_atom": 1}, "notes_on_the_results": {"notes": ["By their coarse meshes of k-points, the list's energies can be several meV off.", "Spins are parallel out to 3.69 Å, and opposed in all of the Ru–Ru pairs at 5.72 Å and in all at 5.84 Å. The spins form alternating (100) layers, 4.2 Å apart.", "This is the lowest state found from 11 collinear starts. The list's distances and energies, per Ru, are from rougher runs with fewer k-points, on the structure relaxed from parallel spins. With the two compared states relaxed and with the full k-points, this state lies 9.2 meV per Ru below parallel spins. The list leaves out further states, from −4.3 up.", "The ground state leaves out spin–orbit coupling, which is strong on Ru, and can change or remove the moments, and with them the order and any gap."]}}